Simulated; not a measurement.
{"formula": "TiIr3B4", "space_group": "P6_3/m", "property": "electric field gradients and quadrupole couplings", "method": {"name": "r²SCAN", "program": "dft", "known_error": "These runs use's own PAW data, which differ from the ground state's."}, "notes": ["The gradients are for atoms at rest. Vzz is the tensor's principal value of largest size. A coupling is the size of eQVzz/h, for the isotope's tabulated quadrupole moment Q (Stone, IAEA, INDC(NDS)-0833, 2021). A site's number counts its element's sites in the structure's order.", "Spin–orbit coupling is left out, which can move the gradients at and beside Ir. In our tests it moved some heavy elements' by next to nothing, and Bi's in Bi₂Se₃ by over half."], "caution": "Some of these results are doubtful; see the notes after them.", "structure": {"cell": {"a": 7.483, "c": 3.462}, "sites": [["Ti", "2c", "1/3", "2/3", 0.25], ["Ir", "6h", 0.3329, 0.0793, 0.25], ["B", "2b", 0, 0, 0], ["B", "6h", 0.4517, 0.403, 0.25]], "relaxed_in": "r²SCAN", "starting_structure": "a guess, made by putting other elements into another crystal's structure, and relaxing or resizing it with learned potentials"}, "values": {"sites": {"Ti": {"Vzz_1e21_V_per_m2": 0.37, "asymmetry": 0.0, "isotope": "49Ti", "quadrupole_coupling_size_MHz": 2.2, "highest_NQR_line_MHz": 0.47}, "Ir": {"Vzz_1e21_V_per_m2": 11.1, "asymmetry": 0.97, "Vzz_axis": "along c", "isotope": "191Ir", "quadrupole_coupling_size_MHz": 219, "highest_NQR_line_MHz": 125}, "B1": {"Vzz_1e21_V_per_m2": -1.69, "asymmetry": 0.0, "isotope": "11B", "quadrupole_coupling_size_MHz": 1.66, "highest_NQR_line_MHz": 0.831}, "B2": {"Vzz_1e21_V_per_m2": -0.81, "asymmetry": 0.13, "isotope": "11B", "quadrupole_coupling_size_MHz": 0.798, "highest_NQR_line_MHz": 0.4}}}, "ground_state": {"method": "r²SCAN", "program": "dft", "energy_above_hull_meV_per_atom": 76, "magnetic_order": "none"}, "notes_on_the_results": {"notes": ["By Löwdin's projections in the DFT code, Ir's d orbitals hold 7.81 electrons, and dxy + dx²−y² − (dxz + dyz)/2 − dz² is −0.08, with z along the axis of Vzz. These counts move charge from anions to cations, so they compare only between sites with like neighbours, and to about 0.03 electron. A positive imbalance makes Vzz more positive, but uneven p orbitals, which aren't counted, often outweigh it.", "The gradient at Ir is less sure than the known error says.", "At Ti, B1 and B2, a coarser mesh of k-points may change the gradient by up to a quarter, or by 0.04 × 10²¹ V/m² where it is small.", "Where the asymmetry is near 1, Vzz's sign and axis say little."]}, "run_times": {"this_property": ["r²SCAN single point with electric field gradients (16 atoms, 1,350 k-points): 95 s on 4 vCPUs (Intel Xeon).", "r²SCAN single point with electric field gradients on a coarser k-mesh as a check (16 atoms, 686 k-points): 32 s on 4 vCPUs (Intel Xeon).", "r²SCAN single point (16 atoms, 686 k-points): 6 s on 16 vCPUs (Intel Xeon).", "Together these used 10 vCPU-minutes."]}}